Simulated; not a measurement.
{"formula": "Sc2Sn", "space_group": "P6_3/mmc", "property": "electric field gradients and quadrupole couplings", "method": {"name": "r²SCAN", "program": "dft", "known_error": "In our tests on 74 crystals, none a known magnet or with a U, 83 quadrupole couplings lay typically 10% from the measured ones, but small ones can be far off, and in four salts with nearly degenerate d orbitals Fe's Mössbauer splittings were mostly 1.6 to 3 times too large."}, "notes": ["The gradients are for atoms at rest. Vzz is the tensor's principal value of largest size. A coupling is the size of eQVzz/h, for the isotope's tabulated quadrupole moment Q (Stone, IAEA, INDC(NDS)-0833, 2021). A site's number counts its element's sites in the structure's order.", "Spin–orbit coupling is left out, which can move the gradients at and beside Sn. In our tests it moved some heavy elements' by next to nothing, and Bi's in Bi₂Se₃ by over half.", "The gradients are those of the magnetic state, whose order, uneven filling of the orbitals or slight distortion can give a site a gradient or an asymmetry that the structure's symmetry forbids. Where it makes a site's atoms differ, the largest is given. An NQR line leaves out the hyperfine field of that order, which would split it.", "The remaining notes are on the crystal's structure and ground state.", "r²SCAN can give a metal moments that are too large, or that the real one lacks, and can choose the wrong order."], "caution": "Some of these results are doubtful; see the notes after them.", "structure": {"cell": {"a": 5.037, "c": 6.188}, "sites": [["Sc", "2a", 0, 0, 0], ["Sc", "2c", "1/3", "2/3", 0.25], ["Sn", "2d", "1/3", "2/3", 0.75]], "relaxed_in": "r²SCAN", "starting_structure": "a calculated one from the Alexandria database"}, "values": {"sites": {"Sc1": {"Vzz_1e21_V_per_m2": -0.16, "asymmetry": 0.0, "Vzz_axis": "along c (towards a neighbouring Sc)", "isotope": "45Sc", "quadrupole_coupling_size_MHz": 0.857, "highest_NQR_line_MHz": 0.184}, "Sc2": {"Vzz_1e21_V_per_m2": 1.88, "asymmetry": 0.0, "Vzz_axis": "along c (towards a neighbouring Sn)", "isotope": "45Sc", "quadrupole_coupling_size_MHz": 10.0, "highest_NQR_line_MHz": 2.14}, "Sn": {"Vzz_1e21_V_per_m2": 2.65, "asymmetry": 0.0}}}, "ground_state": {"method": "r²SCAN", "program": "dft", "energy_above_hull_meV_per_atom": 32, "magnetic_order": "ferromagnetic"}, "notes_on_the_results": {"notes": ["At Sn, a coarser mesh of k-points may change the gradient by up to a quarter, or by 0.04 × 10²¹ V/m² where it is small."]}, "run_times": {"this_property": ["r²SCAN single point with electric field gradients, 2 runs (6 atoms, spin-polarised): 20 s (1,859 k-points) and 43 s (3,328 k-points) on 16 vCPUs (Intel Xeon)."]}}